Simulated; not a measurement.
{"formula": "IrAl3", "space_group": "P6_3/mmc", "property": "surface energy and work function", "of": {"face": "(0 0 0 1)", "termination": "Al, with IrAl at 1.32 Å beneath it as cut"}, "method": {"name": "r²SCAN on a slab", "program": "dft", "known_error": "In our r²SCAN tests, work functions were 0.2 eV too low on average and up to 0.7 (37 faces of 16 crystals), and five elements' mean surface energies within 21% of measurement; compounds' are untested."}, "notes": ["The surface stress is rough: in our test on one face of a metal, it went from 0.8 to 1.9 N/m with the mesh and the thickness.", "The cut breaks 19.0 Al–Al (2.76 Å) and 12.7 Ir–Al (2.55 Å) bonds per nm², for the two new faces together.", "The slab is bare and stoichiometric. A learned potential (PET-OMat) chose its cut and starting positions, from which r²SCAN relaxed it. A reconstruction may have been missed, and no other thickness was tried.", "The values leave out spin–orbit coupling."], "values": {"surface_energy_J_per_m2": 1.52, "work_function_eV": 3.71, "tensile_surface_stress_averaged_over_directions_N_per_m": 1.3, "outer_atoms_move_out_from_slab_middle_A": {"Al": -0.08}}, "structure": {"cell": {"a": 4.271, "c": 7.743}, "sites": [["Ir", "2c", "1/3", "2/3", 0.25], ["Al", "2b", 0, 0, 0.25], ["Al", "4f", "1/3", "2/3", 0.5798]], "relaxed_in": "r²SCAN", "starting_structure": "a calculated one from the Materials Project", "slab": {"atoms": 16, "thickness_A": 15.5, "surface_cell": {"a": 4.27, "b": 4.27, "gamma": 120.0}}}, "ground_state": {"method": "r²SCAN", "program": "dft", "energy_above_hull_meV_per_atom": 0, "magnetic_order": "none"}, "run_times": {"this_property": ["The learned potential PET-OMat, first guess at the structure, which DFT may not use (8 atoms): 19 s on 4 vCPUs (Intel Xeon).", "The learned potential PET-OMat, screening and relaxations of candidate slabs, 3 runs (at most 112 atoms): from 26 s (1 face) to 2.1 min (13 faces) on 16 vCPUs (Intel Xeon), summing to 3.3 min.", "r²SCAN relaxation in a fixed cell, 3 runs (cell with vacuum): from 11 s (16 atoms, 81 k-points, 5 steps) to 2.1 min (32 atoms, 45 k-points, 8 steps) on 16 vCPUs (AMD EPYC), summing to 2.8 min.", "r²SCAN single point, 4 runs: from 9 s (8 atoms, 1,521 k-points) to 63 s (8 atoms, 1,820 k-points) on 4 vCPUs (AMD EPYC), summing to 2.1 min.", "r²SCAN single point, 2 runs (91 k-points, cell with vacuum): 16 s (24 atoms) and 68 s (32 atoms) on 16 vCPUs.", "Together these used 2.2 vCPU-hours.", "These runs were for 3 cuts of its faces together."]}}